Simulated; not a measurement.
{"formula": "ScAu8Zn2", "space_group": "C2/m", "property": "optical response and colour of a metal", "method": {"name": "r²SCAN", "program": "dft", "known_error": "In our tests on 21 metals, its reflectance near 633 nm missed the measured one by 4 percentage points in the median, but by 19 to 28 in copper, TiN and AuAl₂, and in an earlier test by 38 in VN."}, "notes": ["The spectrum is that of independent particles, without local fields or spin–orbit coupling. The free electrons' damping isn't calculated, but taken as 0.1 eV. The transitions between bands are smeared by 0.1 eV, and their lifetimes, which would smooth peaks and dips, are left out.", "A reflectance is a flat surface's at normal incidence, and the colour is that of its mirror reflection in daylight. They and ε are means over polarisations. The film is free-standing and has that mean ε, and the sunlight is AM1.5G. The sphere is far smaller than the wavelength, and a value for a range is a mean over photon energy.", "r²SCAN puts the filled d bands of Au too high, so any transitions from them begin too low, in a true metal by some tenths of an eV.", "The lowest plasmon is taken as the first energy at which ε₁ rises through zero with an ε₂ under 2, or under 5 if that zero is sharp."], "structure": {"cell": {"a": 14.612, "b": 4.031, "c": 6.726, "beta": 108.98}, "sites": [["Sc", "2a", 0, 0, 0], ["Au", "4i", 0.1067, 0, 0.4609], ["Au", "4i", 0.178, 0, 0.9167], ["Au", "4i", 0.3538, 0, 0.7942], ["Au", "4i", 0.4594, 0, 0.2718], ["Zn", "4i", 0.2802, 0, 0.3411]], "relaxed_in": "r²SCAN", "starting_structure": "a calculated one from the Alexandria database"}, "values": {"unscreened_plasma_energy_of_free_electrons_eV": 4.75, "least_unscreened_plasma_energy_over_polarisations_eV": 4.31, "polarisation_of_plasmon_and_onset": "in the direction in which the crystal conducts best", "lowest_plasmon_eV": null, "interband_onset_eV": null, "reflectance_percent": {"450 nm": 61, "550 nm": 66, "633 nm": 70, "650 nm": 70}, "permittivity_at_633_nm": {"ε1": -14, "ε2": 23}, "interband_ε2": {"0.5 eV": 78, "0.75 eV": 46, "1 eV": 48, "1.25 eV": 45, "1.5 eV": 41, "2 eV": 22, "3 eV": 11, "5 eV": 5.8}, "plasmonic_quality_−ε1/ε2_at_633_nm": 0.61, "colour_CIELAB": {"L*": 85, "a*": 1, "b*": 5, "C*": 5}, "sunlight_absorbed_by_an_opaque_piece_percent": 32, "daylight_through_a_10_nm_film_percent": 21, "width_of_hyperbolic_range_eV": 0.0, "absorption_of_a_small_sphere_in_water_um2_per_um3": {"400 to 700 nm": 16, "700 to 1350 nm": 3.3}, "mean_interband_ε2_from_800_to_2500_nm": 48}, "ground_state": {"method": "r²SCAN", "program": "dft", "energy_above_hull_meV_per_atom": 17, "magnetic_order": "none"}, "notes_on_the_results": {"notes": ["The free electrons' plasma energy is 4.75 eV (5.0 along b, 4.9 at 39° from c and 4.3 at 20° from a). The plasmon is given for light polarised in the direction in which the crystal conducts best. That polarisation's ε₁ first rises through zero at 0.95 eV, but with an ε₂ of 49 that is too damped to count as a plasmon. That polarisation has no plasmon up to 22 eV.", "For light polarised in the direction in which the crystal conducts best, the ε₂ of the transitions between bands is already over 1 at 0.3 eV, the lowest energy that is looked at, so no onset is given.", "At 633 nm, depending on the polarisation, the reflectance runs from 66 to 71%, a contrast of 5 points.", "The absorption of a small sphere of it in water has no strong, clear peak between 0.5 and 5 eV, but rises to 83 μm² per μm³ by 5 eV. The sphere's plasmon needs ε₁ near −3.5 and a small ε₂.", "From 0.85 eV to 1.38 eV, ε₁ is negative for one polarisation and positive for another, and that is the widest of several such stretches. But to count as hyperbolic it has to be larger in size than ε₂ in both, and no such range is 0.05 eV wide. Within that stretch it comes nearest at 1.24 eV, where ε is −15 + 43i at 39° from c and 5.9 + 44i at 20° from a."]}, "run_times": {"this_property": ["r²SCAN single point with independent-particle optics (11 atoms, 384 k-points, 156 bands, k·p interpolation between the k-points): 74 s on 16 vCPUs (AMD EPYC)."]}}